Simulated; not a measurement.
{"formula": "MnGa2O4", "space_group": "I-4", "property": "effective masses", "method": {"name": "r²SCAN+U without spin–orbit coupling or phonons, as the bare bands' conductivity masses, averaged over each edge's carriers at 300 K", "program": "The DFT code and BoltzTraP2 26.3.1"}, "notes": ["A carrier's mass is the harmonic mean over directions.", "The distance to the next band is the least at one k-point, among the states within 0.1 eV of the edge.", "The masses are averaged over magnetic domains.", "The moments are held in their order, which a real crystal may have lost at 300 K. Another order, even of nearly the same energy, can halve or double a heavy mass.", "These masses can depend strongly on the U, and with the same U two codes differed by a quarter in one of our tests. Real carriers in such a crystal may hop as small polarons, which are left out.", "The remaining notes are on the crystal's structure and ground state.", "In our tests on oxides of divalent Mn or Ni, the gap in r²SCAN with a U was mostly too narrow, by up to 1.8 eV.", "r²SCAN+U can choose the wrong magnetic order, or give one to a crystal that really has none."], "caution": "Some of these results are doubtful; see the notes after them.", "structure": {"cell": {"a": 4.754, "c": 8.41}, "sites": [["Mn", "2a", 0, 0, 0], ["Ga", "2b", 0, 0, 0.5], ["Ga", "2c", 0, 0.5, 0.25], ["O", "8g", 0.1971, 0.2638, 0.3826]], "relaxed_in": "r²SCAN+U (U = 1.7 eV on Mn)", "starting_structure": "a calculated one from the Open Quantum Materials Database"}, "values": {"electron_mass_mₑ": 0.36, "electron_masses_by_direction_mₑ": {"in the ab plane": 0.37, "along c": 0.34}, "electron_density_of_states_mass_mₑ": 0.35, "effective_density_of_conduction_states_at_300_K_per_cm3": 5.3e+18, "distance_to_the_next_conduction_band_of_its_spin_eV": 2.47, "hole_mass_mₑ": 16, "hole_masses_by_direction_mₑ": {"in the ab plane": 17, "along c": 14}, "hole_density_of_states_mass_mₑ": 14, "effective_density_of_valence_states_at_300_K_per_cm3": 1.3e+21, "distance_to_the_next_valence_band_of_its_spin_eV": 0.58}, "ground_state": {"method": "r²SCAN+U", "program": "dft", "energy_above_hull_meV_per_atom": 113, "magnetic_order": "antiferromagnetic"}, "notes_on_the_results": {"notes": ["The magnetic cell is twice as large as the crystal's primitive cell. That folds the bands, so the next band can be the same one, brought from another wavevector.", "The remaining notes are on the crystal's structure and ground state.", "The crystal lies 113 meV per atom above another structure of this formula, one built by analogy with a form of CoGa₂O₄, in space group Fd-3m."], "on_the_method": {"known_error": "We have no test on magnets or on bands as narrow as its holes', whose masses depend strongly on the functional and the U, and whose real carriers often hop as small polarons."}}, "run_times": {"this_property": ["r²SCAN+U single point with band energies, 5 runs (14 atoms, 256 k-points, spin-polarised): from 35 s (bands at 181 k-points) to 62 s (bands at 320 k-points) on 16 vCPUs (AMD EPYC), summing to 3.7 min.", "BoltzTraP2, band interpolation and Boltzmann transport (14 atoms, 4 bands, 499 irreducible k-points): 13 s on 4 vCPUs (AMD EPYC).", "Together these used 60 vCPU-minutes."]}}